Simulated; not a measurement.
{"material": "amorphous SiO₂/largely crystalline HfO₂ with an oxide layer of 75% Sr and 25% Al", "family": "dipole layers between amorphous silica and largely crystalline hafnia", "design": {"dopant": "Al", "codopant": "Sr", "share": 75}, "added_cations_1e14_per_cm2": {"Al": 1.81, "Sr": 5.44}, "method": "Learned potentials made this structure. NEP89 quenched the two films, and PET-MAD relaxed them, and then, with every mass set to 25 u, melted the middle of the stack at 5000 K, held it at 3200 K for 4.5 ps, cooled it to 1400 K in 9 ps and then to 100 K, and relaxed it. r²SCAN at 500 eV (PAW, Γ point, dipole correction) then relaxed it for up to 12 steps, towards 0.12 eV/Å. Atoms tagged 0 stayed where the potentials put them, and those tagged 2 moved as one body. The undoped stacks' and crystalline oxides' values were calculated beforehand in the DFT code, with the same PAW files. A threshold shift is the vacuum step of a blank, which is the same stack with a layer of HfO₂, less this stack's.", "check_against_measurements": "This method missed its check: for six elements, differences between mean shifts were 0.32 V off, where 0.25 was allowed and predicting no change gives 0.44. That supports a large change's direction, and not its size. The other quantities are unchecked. Measured with Al alone, in other stacks: +40 mV for each 10¹⁴/cm² (Suarez-Segovia et al., IEEE Electron Device Letters), and +0.12 V for 0.56 nm of its oxide (Zheng et al., IEEE Transactions on Electron Devices, 2022). Measured with Sr alone, in other stacks: the most negative of five caps of unknown dose (Kirsch et al., Applied Physics Letters, 2008), whose shifts were 0.25 to 0.6 V in size (Sivasubramani et al., VLSI Symposium 2007).", "limits": "There is no silicon channel, gate metal or fixed charge, and the layer was put at the interface by hand. The potentials have no explicit long-range electrostatics. PET-MAD's energies favour large dipoles more than r²SCAN's do, so it probably exaggerates differences between layers. The slab's free faces can set its gap. The melt's height is fixed by an assumed volume for each oxide, which the added thickness mostly repeats.", "note": "This is one small glass. Its step scatters from glass to glass by 0.6 to 1.2 V, depending on the layer, so only the mean of many is a prediction. A state's shares are as the DFT code divides it among the atoms, and another division would give other shares.", "zero_of_the_shifts": "The blank only adds HfO₂ to HfO₂, which should shift nothing, yet its vacuum step lies 0.26 ± 0.05 V from that of the stack with no layer, for an unknown cause. So the zero of these shifts is unsure by about that much, and those from the blank were mostly more negative than the measured ones.", "threshold_shift_of_all_cells_V": {"mean": -0.864, "standard_error": 0.083, "cells": 128, "mean_from_the_stack_with_no_layer": -0.599}, "r2SCAN": {"vacuum_step_hafnia_less_silica_eV": -0.578, "slab_gap_eV": 4.084, "highest_filled_state_shares": {"Si": 0.0, "O": 0.93, "Hf": 0.04, "Sr": 0.02, "Al": 0.0}, "lowest_empty_state_shares": {"Si": 0.0, "O": 0.39, "Hf": 0.61, "Sr": 0.0, "Al": 0.0}, "threshold_shift_V": -0.948, "largest_force_left_eV_per_angstrom": 0.125, "dopants": {"Al": {"effective_coordination_number": 4.24, "oxygen_bond_angstrom": 1.785, "share_of_its_oxygens_on_Si": 0.62, "share_of_its_oxygens_on_Hf": 0.62}, "Sr": {"effective_coordination_number": 4.77, "oxygen_bond_angstrom": 2.472, "share_of_its_oxygens_on_Si": 0.58, "share_of_its_oxygens_on_Hf": 0.42}}, "Si_O_Si_bridges": 42, "oxygens_on_one_Si": 13, "O_O_bonds": 0}, "structure_from_the_learned_potentials": {"cell_angstrom": [10.5, 10.5, 29.0], "elements": "Si Si O O Si O Si O Si Si O O O O O O Si O O Si O O Si O O O O O Si O O O O Si O O Si Si O O Si O Si Si O O Si Si O O O O O O Si O O O O O O O Si O O Si O Si Si O O Si O O O Hf Hf O Hf Hf O Hf Hf O O O O O O Hf O O O O O O O O O Hf Hf O O O Hf Hf O O O Hf O O O O Hf O Hf O O Hf Hf O Hf Hf Hf Hf O O O O O Hf O Hf O O O O O Hf O O O Hf Sr O Sr Sr Al Al O O O O Sr Sr O O Sr O O", "tags": "10101111000111100010000110110000000110011110001110101001110001100001000111221222111212212211122122212112111212222121112212112121112222112121112211111111111111111", "positions_angstrom": [[0.237, 4.153, 12.092], [3.743, 7.962, 6.275], [9.414, 7.131, 13.562], [6.683, 7.696, 8.17], [9.741, 6.384, 12.194], [1.242, 7.798, 9.625], [7.234, 10.425, 11.679], [2.706, 5.61, 9.318], [7.82, 4.75, 7.328], [2.595, 2.684, 7.604], [5.491, 1.182, 6.441], [1.538, 0.799, 14.208], [3.595, 4.001, 13.14], [7.486, 2.787, 13.677], [6.35, 10.01, 10.384], [7.615, 5.301, 8.846], [2.109, 6.927, 8.584], [10.08, 1.79, 8.44], [6.353, 6.807, 10.622], [6.416, 6.373, 9.054], [4.412, 10.348, 8.403], [3.906, 3.559, 7.923], [4.159, 0.345, 6.867], [7.966, 9.25, 12.414], [6.538, 7.43, 13.422], [9.396, 4.462, 7.164], [6.249, 0.858, 12.577], [4.254, 1.163, 10.694], [6.806, 7.455, 6.558], [1.114, 6.364, 7.452], [6.284, 1.548, 8.938], [2.072, 2.208, 9.04], [2.573, 7.153, 5.423], [4.028, 4.717, 9.044], [5.128, 5.672, 8.391], [0.245, 3.513, 10.576], [10.14, 8.111, 9.676], [6.64, 1.864, 7.372], [7.368, 5.939, 6.302], [0.812, 5.732, 12.158], [10.026, 0.06, 11.42], [9.162, 4.79, 12.212], [0.704, 9.897, 14.216], [9.496, 8.738, 6.63], [3.752, 9.564, 5.975], [1.523, 3.654, 6.931], [6.61, 1.511, 14.117], [0.607, 2.151, 9.692], [4.455, 4.204, 10.534], [0.493, 5.216, 5.235], [6.077, 4.949, 12.395], [6.892, 3.44, 7.095], [0.725, 3.337, 13.36], [9.544, 8.254, 8.191], [1.056, 6.641, 5.86], [9.48, 7.05, 10.735], [9.82, 9.564, 10.201], [8.598, 0.924, 11.406], [3.296, 7.754, 7.839], [2.926, 1.389, 6.714], [8.011, 1.134, 6.975], [0.186, 9.765, 12.646], [4.442, 4.777, 12.079], [10.473, 7.84, 5.678], [5.292, 7.533, 5.942], [9.605, 1.288, 6.946], [10.063, 10.273, 6.565], [5.218, 0.497, 9.672], [0.107, 3.94, 6.227], [7.954, 8.522, 6.088], [10.096, 2.412, 5.838], [5.956, 6.626, 12.213], [2.81, 6.909, 18.827], [8.636, 2.014, 19.597], [1.872, 3.958, 21.948], [8.592, 0.457, 23.33], [7.09, 2.274, 18.314], [4.591, 7.462, 21.755], [3.345, 0.459, 23.34], [6.006, 2.208, 22.229], [5.639, 7.599, 18.025], [1.575, 5.709, 17.854], [1.723, 2.419, 18.089], [9.843, 3.961, 21.744], [0.618, 2.285, 20.051], [9.842, 0.46, 21.748], [4.641, 2.212, 23.706], [5.861, 9.171, 20.161], [4.591, 0.463, 21.752], [0.759, 5.709, 22.23], [3.454, 1.878, 19.05], [0.289, 7.294, 17.838], [6.11, 0.396, 18.197], [9.84, 7.46, 21.745], [1.872, 7.461, 21.95], [7.578, 8.477, 16.227], [9.89, 2.212, 23.704], [7.45, 9.21, 23.754], [7.449, 5.705, 23.759], [7.267, 9.06, 18.128], [6.006, 9.209, 22.232], [5.411, 5.657, 19.938], [6.619, 5.349, 16.187], [2.199, 2.209, 23.765], [9.843, 7.576, 19.579], [9.896, 0.372, 19.423], [2.719, 4.234, 18.758], [2.2, 9.21, 23.764], [0.573, 9.195, 20.08], [3.344, 7.459, 23.342], [7.121, 0.459, 21.938], [4.591, 3.966, 21.754], [1.871, 0.459, 21.952], [7.492, 0.27, 14.767], [0.759, 2.209, 22.233], [5.785, 2.238, 20.15], [6.668, 5.74, 18.051], [7.579, 2.265, 16.458], [9.891, 9.205, 23.704], [8.595, 7.455, 23.331], [9.726, 3.838, 19.63], [7.448, 2.206, 23.753], [4.707, 0.374, 19.63], [4.423, 7.658, 19.591], [0.758, 9.208, 22.233], [8.092, 8.644, 14.362], [7.122, 3.959, 21.939], [8.607, 9.278, 19.658], [0.285, 3.965, 17.913], [5.153, 1.825, 14.694], [7.118, 7.457, 21.946], [3.344, 3.959, 23.341], [9.89, 5.706, 23.701], [8.594, 3.956, 23.329], [0.2, 5.682, 20.063], [0.844, 0.632, 18.006], [4.641, 5.71, 23.716], [1.701, 8.753, 14.71], [2.198, 5.71, 23.761], [4.412, 3.771, 19.642], [2.443, 5.74, 16.127], [8.002, 4.283, 18.699], [4.643, 9.212, 23.71], [6.004, 5.707, 22.237], [8.505, 4.176, 15.287], [4.26, 6.448, 12.196], [3.584, 1.441, 12.876], [7.411, 3.18, 11.342], [8.776, 0.882, 15.977], [0.988, 2.325, 14.876], [9.937, 2.128, 15.541], [8.102, 7.06, 18.654], [8.704, 0.153, 17.619], [9.797, 9.852, 15.065], [2.313, 6.62, 13.973], [4.442, 3.922, 15.753], [5.541, 3.741, 18.019], [2.176, 2.703, 16.134], [1.872, 9.037, 17.378], [3.507, 9.44, 19.086], [0.668, 1.089, 10.9]]}, "structure_after_r2SCAN": {"cell_angstrom": [10.5, 10.5, 29.0], "elements": "Si Si O O Si O Si O Si Si O O O O O O Si O O Si O O Si O O O O O Si O O O O Si O O Si Si O O Si O Si Si O O Si Si O O O O O O Si O O O O O O O Si O O Si O Si Si O O Si O O O Hf Hf O Hf Hf O Hf Hf O O O O O O Hf O O O O O O O O O Hf Hf O O O Hf Hf O O O Hf O O O O Hf O Hf O O Hf Hf O Hf Hf Hf Hf O O O O O Hf O Hf O O O O O Hf O O O Hf Sr O Sr Sr Al Al O O O O Sr Sr O O Sr O O", "tags": "10101111000111100010000110110000000110011110001110101001110001100001000111221222111212212211122122212112111212222121112212112121112222112121112211111111111111111", "positions_angstrom": [[0.064, 4.091, 11.977], [3.743, 7.962, 6.275], [9.17, 6.964, 13.444], [6.683, 7.696, 8.17], [9.577, 6.296, 12.065], [1.246, 7.806, 9.625], [7.13, 10.352, 11.685], [2.71, 5.613, 9.324], [7.82, 4.75, 7.328], [2.595, 2.684, 7.604], [5.491, 1.182, 6.441], [1.327, 0.646, 13.976], [3.414, 3.881, 12.997], [7.321, 2.699, 13.6], [6.269, 9.982, 10.351], [7.615, 5.301, 8.846], [2.109, 6.927, 8.584], [10.08, 1.79, 8.44], [6.302, 6.771, 10.622], [6.416, 6.373, 9.054], [4.412, 10.348, 8.403], [3.906, 3.559, 7.923], [4.159, 0.345, 6.867], [7.852, 9.071, 12.238], [6.21, 7.456, 13.37], [9.396, 4.462, 7.164], [6.15, 0.767, 12.581], [4.25, 1.253, 10.644], [6.806, 7.455, 6.558], [1.114, 6.364, 7.452], [6.284, 1.548, 8.938], [2.072, 2.208, 9.04], [2.573, 7.153, 5.423], [4.028, 4.717, 9.044], [5.128, 5.672, 8.391], [0.234, 3.517, 10.465], [10.143, 8.133, 9.66], [6.64, 1.864, 7.372], [7.368, 5.939, 6.302], [0.644, 5.658, 12.097], [9.949, 0.032, 11.359], [8.992, 4.716, 11.978], [0.56, 9.718, 14.057], [9.496, 8.738, 6.63], [3.752, 9.564, 5.975], [1.523, 3.654, 6.931], [6.516, 1.443, 14.266], [0.604, 2.128, 9.681], [4.475, 4.125, 10.481], [0.493, 5.216, 5.235], [5.929, 4.917, 12.419], [6.892, 3.44, 7.095], [0.454, 3.24, 13.248], [9.544, 8.254, 8.191], [1.056, 6.641, 5.86], [9.425, 7.07, 10.656], [9.824, 9.623, 10.071], [8.514, 0.847, 11.426], [3.296, 7.754, 7.839], [2.926, 1.389, 6.714], [8.011, 1.134, 6.975], [0.039, 9.565, 12.502], [4.325, 4.683, 12.014], [10.473, 7.84, 5.678], [5.292, 7.533, 5.942], [9.605, 1.288, 6.946], [10.063, 10.273, 6.565], [5.2, 0.514, 9.661], [0.107, 3.94, 6.227], [7.954, 8.522, 6.088], [10.096, 2.412, 5.838], [5.771, 6.571, 12.158], [2.434, 6.55, 18.54], [8.274, 1.686, 19.346], [1.534, 3.556, 21.58], [8.253, 0.055, 22.962], [6.814, 1.796, 17.933], [4.252, 7.061, 21.386], [3.006, 0.057, 22.971], [5.667, 1.806, 21.861], [5.288, 7.207, 17.68], [1.232, 5.331, 17.565], [1.413, 2.053, 17.774], [9.504, 3.559, 21.376], [0.276, 1.914, 19.69], [9.503, 0.058, 21.379], [4.302, 1.81, 23.338], [5.54, 8.782, 19.788], [4.252, 0.061, 21.384], [0.42, 5.307, 21.861], [3.108, 1.496, 18.768], [-0.108, 6.873, 17.475], [5.716, -0.004, 17.796], [9.501, 7.058, 21.376], [1.533, 7.059, 21.581], [7.404, 8.168, 16.055], [9.551, 1.81, 23.336], [7.111, 8.808, 23.385], [7.11, 5.303, 23.39], [6.858, 8.673, 17.871], [5.667, 8.807, 21.863], [5.079, 5.259, 19.59], [6.274, 5.081, 15.882], [1.86, 1.807, 23.397], [9.493, 7.188, 19.233], [9.571, 0.038, 19.116], [2.421, 3.865, 18.431], [1.861, 8.808, 23.396], [0.236, 8.812, 19.701], [3.005, 7.057, 22.973], [6.782, 0.057, 21.57], [4.252, 3.564, 21.386], [1.532, 0.057, 21.583], [7.367, -0.007, 14.568], [0.42, 1.807, 21.865], [5.5, 1.816, 19.759], [6.336, 5.329, 17.756], [7.165, 1.904, 15.969], [9.552, 8.803, 23.336], [8.256, 7.054, 22.962], [9.384, 3.462, 19.269], [7.109, 1.805, 23.384], [4.358, -0.011, 19.272], [4.079, 7.261, 19.249], [0.419, 8.806, 21.864], [7.874, 8.452, 14.188], [6.783, 3.557, 21.571], [8.294, 8.92, 19.269], [-0.023, 3.59, 17.574], [4.95, 1.628, 14.624], [6.779, 7.055, 21.578], [3.005, 3.557, 22.972], [9.551, 5.304, 23.333], [8.255, 3.554, 22.96], [-0.124, 5.292, 19.7], [0.493, 0.278, 17.663], [4.302, 5.308, 23.348], [1.586, 8.599, 14.54], [1.859, 5.308, 23.392], [4.11, 3.358, 19.287], [2.101, 5.45, 15.849], [7.768, 3.852, 18.125], [4.304, 8.81, 23.342], [5.665, 5.305, 21.869], [8.342, 3.989, 15.27], [4.091, 6.351, 12.039], [3.517, 1.198, 12.819], [7.141, 3.023, 11.334], [8.651, 0.562, 15.734], [0.742, 2.145, 14.653], [9.72, 1.888, 15.376], [7.717, 6.646, 18.45], [8.288, 0.062, 17.402], [9.688, 9.635, 14.958], [2.224, 6.489, 13.8], [4.145, 3.712, 15.503], [5.258, 3.337, 17.688], [1.956, 2.439, 15.886], [1.494, 8.65, 17.126], [3.174, 9.043, 18.765], [0.608, 1.092, 10.92]]}, "run_times": ["melt and quench of 2 cells with the learned potential PET-MAD, 64 runs (161 atoms): 2,512 to 5,317 s each on 4 vCPUs (AMD EPYC, Intel Xeon).", "r²SCAN relaxation, 128 runs (161 atoms): 124 to 1,238 s each on 16 vCPUs (AMD EPYC, Intel Xeon).", "HSE06 single point, 4 runs (161 atoms): 548 to 778 s each on 16 vCPUs (AMD EPYC, Intel Xeon)."]}